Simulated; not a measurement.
{"formula": "Rb2Ac2USe6", "space_group": "C2/m", "property": "orbital make-up of the electronic states", "method": {"name": "r²SCAN+rVV10, with Löwdin's projections of the states", "program": "our DFT code", "known_error": "In our tests on 61 crystals, our DFT code and VASP agreed within 0.05 eV on a centre and 1 point on a share nine times in ten, but another choice of orbitals often changes a share by 10 to 60% of itself, and typically moves a centre by 0.1 eV, or by 0.3 for an early metal's d and 0.7 for a metal's p."}, "notes": ["Our DFT code projects the states on free atoms' orbitals, made orthogonal by Löwdin's method, and our own script averages over energy, so counts and shares are approximate.", "A shell's centre is the mean energy of the middle 80% of its filled states, over all its element's atoms, and its marks are the means around their 10% and 90% points. Its count includes its share of the bonds, so a formally empty shell has one too.", "Energies are from the valence-band top, and states are counted down to −12 eV, or −17 for Rb 4p, Ac 6d, U 6d and Se 4p. A shell may have gaps between its marks, so its centre is a mean and needn't be a level. Weight in a distant band can pull a mark far out, and the centre too.", "In reality the 5f states of U are much changed by spin–orbit coupling and by correlation, which are left out, so their figures are only a rough guide.", "The shares of the highest filled and the lowest empty state are means over any states that are degenerate with them. Those within 0.3 eV can differ, since a flatter band nearby can outweigh that state.", "The rest of the states lies in shells that aren't named, such as most elements' outer s, or in no orbital, as between the atoms. Most metals' empty p shells aren't projected on, so their neighbours' counts and shares take in part of that weight.", "The d shells of Ac and U are wide enough to take in part of the neighbours' states, so their weight in the filled states can be too high.", "The f shell of Ac is empty in the free atom, so its count is mixed in from other states, and its weight in the filled states depends much on the projection.", "These states are calculated without spin–orbit coupling, which would split Rb 4p and Se 4p.", "The remaining notes are on the crystal's structure and ground state.", "A partly filled 5f shell has several states in r²SCAN, and a calculation can end in one that is up to 0.1 eV per atom above the lowest, with another gap and another ranking of the magnetic orders.", "The ground state's moments on uranium are the spins alone, without the orbital moments that spin–orbit coupling brings. The real moments on uranium, and their order, may be quite different, or they may vanish.", "r²SCAN puts the filled 5f levels of uranium too high and the empty ones too low, so the real gap may be much wider than r²SCAN's.", "With spin–orbit coupling a gap in r²SCAN+rVV10 is usually too narrow, so it needn't be nearer the real one than the gap without.", "r²SCAN+rVV10 can choose the wrong magnetic order, or give one to a crystal that really has none."], "caution": "The crystal's structure or ground state is in some doubt; see the notes after the results.", "values": {"filled_shells": {"Rb 4p": {"electrons_per_atom": 6.0, "centre_eV": -10.97, "lower_mark_eV": -11.3, "upper_mark_eV": -10.8}, "Ac 6d": {"electrons_per_atom": 1.8, "centre_eV": null, "lower_mark_eV": null, "upper_mark_eV": -1.6}, "Ac 5f": {"electrons_per_atom": 0.4, "centre_eV": -2.55, "lower_mark_eV": -10.5, "upper_mark_eV": -1.1}, "U 6d": {"electrons_per_atom": 2.3, "centre_eV": null, "lower_mark_eV": null, "upper_mark_eV": -1.9}, "U 5f": {"electrons_per_atom": 2.9, "centre_eV": -0.57, "lower_mark_eV": -1.8, "upper_mark_eV": 0.0}, "Se 4p": {"electrons_per_atom": 4.7, "centre_eV": -1.98, "lower_mark_eV": -3.0, "upper_mark_eV": -1.2}}, "shares_within_0.3_eV_of_the_valence_band_top_percent": {"U 5f": 85, "Se 4p": 11, "Ac 6d": 2, "Ac 5f": 1, "the rest": 1}, "shares_within_0.3_eV_of_the_conduction_band_bottom_percent": {"U 5f": 80, "Se 4p": 13, "Ac 6d": 4, "Ac 5f": 1, "the rest": 3}, "shares_of_the_highest_filled_state_percent": {"U 5f": 84, "Se 4p": 12, "Ac 6d": 2, "Ac 5f": 1, "the rest": 1}, "shares_of_the_lowest_empty_state_percent": {"U 5f": 81, "Se 4p": 8, "Ac 6d": 7, "Ac 5f": 1, "the rest": 3}}, "structure": {"cell": {"a": 7.755, "b": 13.273, "c": 8.37, "beta": 108.23}, "sites": [["Rb", "4g", 0, 0.1714, 0], ["Ac", "4h", 0, 0.3343, 0.5], ["U", "2c", 0, 0, 0.5], ["Se", "4i", 0.2373, 0, 0.2998], ["Se", "8j", 0.2231, 0.1566, 0.7009]], "relaxed_in": "r²SCAN+rVV10", "starting_structure": "a calculated one from the Alexandria database"}, "ground_state": {"method": "r²SCAN+rVV10", "program": "our DFT code", "energy_above_hull_meV_per_atom": 60, "magnetic_order": "antiferromagnetic", "kind_of_order_is_decided_in_this_method": false}, "notes_on_the_results": {"notes": ["Part of Ac 6d lies far down, among the s bands, which pull its lower mark down to −12.1 eV, and can pull its centre too, which comes out at −3.54 eV, so neither is given as a value.", "Part of U 6d lies far down, among the s bands, which pull its lower mark down to −12.1 eV, and can pull its centre too, which comes out at −3.71 eV, so neither is given as a value.", "The highest energy at which Rb 4p holds most of the states is −10.74 eV, and the next band begins 7.25 eV above that.", "The remaining notes are on the crystal's structure and ground state.", "The magnetic order is undecided, since the orders that were compared may have ended in different structures or states.", "In its magnetic order, a distortion strains the crystal by up to 0.2%, which is averaged out in the structure that is given.", "The ground state's band edges weren't searched for again with spin–orbit coupling, so its gap with that may be too wide."]}, "run_times": {"this_property": ["Our DFT code, r²SCAN+rVV10 single point with density of states (22 atoms, 48 k-points, 280-point k-mesh for the density of states, spin-polarised): 22 min on 32 vCPUs (Intel Xeon)."]}}